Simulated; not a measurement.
{"formula": "LiI", "space_group": "Fm-3m", "property": "the elastic constants, and the bulk, shear and Young's moduli", "method": {"name": "small strains, starting from the crystal as relaxed in revPBE+D3", "program": "our DFT code", "run_in": "revPBE+D3", "as_run": ["Our DFT code strained the relaxed crystal, in revPBE+D3."], "in_general": "The cell is strained slightly along each independent direction, its atoms are relaxed, and the elastic constants are read from the stresses, in the ground state's own method and magnetic order. The moduli are Hill's means for a dense polycrystal at 0 K. They say how a perfect crystal gives at first, and nothing of when it yields or breaks. Our DFT code, VASP or ABINIT gives the forces and stresses, and our own scripts fit the constants to them. Outside our DFT code they also relax the atoms, and they correct VASP's stress for its cutoff."}, "notes": ["Our DFT code strained the relaxed crystal, in revPBE+D3."], "structure": {"cell": {"a": 5.81}, "sites": [["Li", "4a", 0, 0, 0], ["I", "4b", 0.5, 0.5, 0.5]], "relaxed_in": "revPBE+D3", "starting_structure": "a measured one from the Crystallography Open Database"}, "values": {"bulk_modulus_in_GPa": 26, "shear_modulus_in_GPa": 19, "Young's_modulus_in_GPa": 46}, "notes_on_the_results": {"notes": ["Elastic constants in GPa (atoms relaxed under strains of about 1%): C₁₁ = 53.7, C₁₂ = 11.9, C₄₄ = 18.4.", "A polycrystal, by Hill's mean: bulk modulus 25.8 GPa, shear modulus 19.4 GPa, Young's modulus 46.5 GPa, Poisson's ratio 0.20."]}, "run_times": {"this_calculation": ["Our DFT code, revPBE+D3 relaxation in a fixed cell for the elastic constants, 2 runs (2 atoms, 7×7×7 k-mesh, 1 step): 1 to 2 s each on 4 vCPUs (Intel Xeon)."]}}